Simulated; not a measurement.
{"kind": "a ferroelectric domain wall's energy and its barrier to moving", "material": "HfO₂", "phase": "the polar orthorhombic phase (Pca2₁), with its long axis a, its polar and spacer layers of oxygen stacked along b, and its polar axis c. Its non-polar parent is taken as the cubic fluorite", "condition": "on its own relaxed lattice", "wall": "head-to-tail 90° wall on (101), a twin that exchanges a and c, by the operation (c,−b,a)", "domains": "B is A under the operation (c,−b,a) about a cation's site of the cubic fluorite. The tetragonal pattern is the oxygen columns' alternating shift along a.", "route": "As the wall moves, each oxygen stays within its own tetrahedron of cations.", "method": "Plane-wave PAW DFT at 0 K, with no applied field and no zero-point energy, in our DFT code, whose builds are named with the runs below. The main method is r²SCAN+rVV10, on whose forces the structures were relaxed. The periodic cell has 180 sites and two walls, and is 54 Å long. Its first two vectors are the single domain's, and its third was free. The two domains were joined at a plane and relaxed, from 1 start. The learned potential PET-MAD then relaxed 15 shaken or shifted copies of one wall, and DFT tried 1 of the other forms that it found. The step is a climbing elastic band of 7 images, on which one wall moves by 3.63 Å to its next like place, everywhere at once. PET-MAD relaxed 6 starting paths, and DFT 2 of them, with steps that the potential proposed. For those starts and steps, a rough term for long-range electric fields was added to the potential. All that was done again in r²SCAN and PBEsol, each from its own relaxed crystal. The values in LDA and HSE06 are single points on the main method's structures, stretched to each one's own lattice, which tend to agree better than separate relaxations would. Our DFT code's energies are on a 3×4×1 k-mesh through Γ, where the relaxations had it shifted, at a cutoff of 540 eV (510 in HSE06). Its search for lower electronic states was on for each of those points, which were closed shells, without spin. A real wall moves far more easily, by small nuclei and with the help of heat.", "numerical_checks": "In a few early wurtzites and PbTiO₃, VASP's wall energies and barriers on the same structures lay within 3% of these. In 19 walls a search three times as wide changed no energy by over 0.1%, and lowered no barrier by over 3.4 mJ/m² (7%). In short cells of 17 wurtzites and PbTiO₃ the RPA's wall energies lay 3 to 14% over r²SCAN's, and its barriers within 9%. In AgI, CuI and CuBr its energies were 25 to 290% higher, and its barriers up to 41%. In nine fluorites its energies lay within 3%, but for the Pbca wall's, which were about 10 mJ/m² (35 to 71%) lower, and its barriers were up to 54% higher. In longer cells GaN's values moved by under 1%, and the energy and barrier of PbTiO₃'s 90° wall by 1.5 and 11%.", "series": ["Domain walls in HfO₂, on its own relaxed lattice, changing the wall", "The head-to-tail 90° wall on (101), a twin that exchanges a and c, by the operation (c,−b,a), moving so that each oxygen stays within its own tetrahedron of cations, in crystals of the fluorite family on their own lattices, changing the crystal"], "lab_check": "No measured wall energy, barrier or binding energy was found for HfO₂ or ZrO₂, so these values are unchecked. Of the first twelve 180° walls calculated in Hf₀.₅Zr₀.₅O₂, the main method's lowest is the one that is locally Pbca, which is the one that has been imaged (PMC8814215). That is a weak test, since earlier calculations agree. A preprint's line scans find more La at two of HfO₂'s walls than in the domains (arXiv:2603.15041), and our mark, set beforehand, was that La paired with a vacancy binds by over 0.05 eV at more than half of the walls. It does so at four of the six that were calculated, one of them by only 0.07 eV, and the other two give no binding, since the vacancy hops. That too is weak, as it tests only a sign, and our rule for telling a hop was settled after those runs.", "wall_energy_mJ_per_m2": {"r²SCAN+rVV10": 663.3, "r²SCAN": 635.4, "PBEsol": 604.8, "LDA": 639.7, "HSE06": 615.0}, "barrier_to_one_step_mJ_per_m2": {"r²SCAN+rVV10": 87.9, "r²SCAN": 82.3, "PBEsol": 82.1, "LDA": 89.3, "HSE06": 68.3}, "agreement": "The methods agree on the sign of the wall's energy, and span 9% of the largest value. The methods agree on the sign of the barrier, and span 24% of the largest value.", "frame": "The wall lies in the xy plane, with the domain A above it and B below, and a step moves it upwards, so that B grows. From the non-polar parent, A's cations are shifted against its anions towards +x, and B's towards −x, and at a 90° wall both towards +z as well. A row is a line of atoms along x.", "in_r²SCAN+rVV10": {"single_domain": {"lattice_Å": {"a": 5.231, "b": 5.018, "c": 5.043}, "change_of_polarisation_as_the_wall_passes_by_Berry_phases_µC_per_cm2": 75.0}, "expansion_across_the_wall_pm": 3, "offset_of_A's_cation_lattice_from_B's_along_x_and_y_pm": [29, 19], "rows_across_the_wall": {"columns": "element, height above the wall (Å), shift along x (Å) from the middle of its four cations in the cubic parent", "rows": ["O -7.5 0.003", "O -7.5 0.385", "O -5.7 0.006", "O -5.7 0.374", "O -3.9 0.013", "O -3.9 0.344", "O -2.0 0.048", "O -2.0 0.301", "O -0.2 -0.062", "O -0.2 0.322", "O 1.6 -0.213", "O 1.6 0.059", "O 3.4 -0.350", "O 3.4 -0.006", "O 5.2 -0.376", "O 5.2 -0.007", "O 7.0 -0.388", "O 7.0 -0.003", "O 8.9 -0.392", "O 8.9 -0.003"]}, "bonds_and_charges": {"about": "An ion's neighbours are the counter-ions within 1.27 times the mean of its three shortest bonds.", "in_a_domain": {"Hf": {"ions_by_number_of_neighbours": {"7": 4}, "shortest_mean_longest_bond_Å": [2.029, 2.143, 2.226], "least_and_most_Bader_charge": [2.73, 2.73]}, "O": {"least_and_most_Bader_charge": [-1.37, -1.36]}}, "within_2.9_Å_of_the_wall": {"Hf": {"ions_by_number_of_neighbours": {"7": 6}, "shortest_mean_longest_bond_Å": [2.005, 2.149, 2.412], "least_and_most_Bader_charge": [2.72, 2.73]}, "O": {"least_and_most_Bader_charge": [-1.4, -1.31]}}, "the_same_at_the_top_of_the_step": {"Hf": {"ions_by_number_of_neighbours": {"7": 6}, "shortest_mean_longest_bond_Å": [1.987, 2.15, 2.483], "least_and_most_Bader_charge": [2.72, 2.74]}, "O": {"least_and_most_Bader_charge": [-1.41, -1.32]}}}, "step": {"wall's_area_in_the_cell_Å2": 36.5, "images'_energies_meV": [0, 28, 113, 189, 200, 173, 192, 42, 0], "share_of_the_step's_dipole_by_formal_charges": [0.0, 0.07, 0.17, 0.3, 0.4, 0.58, 0.74, 0.94, 1.0], "furthest_move": "O, by 1.08 Å", "field_that_would_tilt_every_image_below_the_start_to_first_order_MV_per_cm": 10.0}}, "in_r²SCAN": {"lattice_Å": {"a": 5.246, "b": 5.03, "c": 5.059}, "change_of_polarisation_as_the_wall_passes_by_Berry_phases_µC_per_cm2": 72.3}, "in_PBEsol": {"lattice_Å": {"a": 5.228, "b": 5.018, "c": 5.042}, "change_of_polarisation_as_the_wall_passes_by_Berry_phases_µC_per_cm2": 75.5}, "band_edges": {"about": "On the k-mesh, with the potentials lined up in the middles of the domains. The twins' steps in the potential leave a field in each domain, which moves the edges too.", "r²SCAN+rVV10": {"gap_of_a_single_domain_eV": 4.941, "gap_of_the_cell_with_walls_eV": 4.509, "shifts_of_its_valence_and_conduction_edges_eV": [0.34, -0.09], "rise_of_an_electron's_potential_energy_from_B_to_A_eV": 0.17}, "HSE06": {"gap_of_a_single_domain_eV": 6.071, "gap_of_the_cell_with_walls_eV": 5.65, "shifts_of_its_valence_and_conduction_edges_eV": [0.34, -0.08], "rise_of_an_electron's_potential_energy_from_B_to_A_eV": 0.18}}, "structure_in_r²SCAN+rVV10": {"about": "The atoms within 5.5 Å of the plane where the domains were joined, in Å.", "cell": [[7.266, 0.0, 0.0], [0.0, 5.018, 0.0], [3.501, 0.001, 54.528]], "atoms": ["Hf 5.183 -0.030 -4.431", "Hf 1.343 0.008 -4.666", "O 3.996 3.349 -4.526", "O 3.216 0.974 -4.666", "O 6.839 3.973 -5.312", "O 6.957 1.330 -4.483", "Hf 3.201 2.368 -2.820", "Hf 7.044 2.340 -2.632", "O 5.749 3.913 -2.688", "O 4.999 1.329 -2.799", "O 1.460 3.403 -3.428", "O 1.703 0.973 -2.740", "Hf 1.575 -0.006 -0.814", "Hf 5.101 0.143 -1.017", "O 7.666 3.270 -0.917", "O 7.035 0.722 -1.367", "O 3.417 3.808 -1.305", "O 3.279 1.294 -0.791", "Hf 7.174 2.676 1.010", "Hf 3.718 2.650 0.789", "O 9.209 3.739 0.905", "O 8.430 1.089 0.920", "O 5.281 4.137 0.838", "O 5.516 1.788 0.194", "Hf 5.300 0.015 2.839", "Hf 9.193 0.008 2.620", "O 3.564 3.682 2.806", "O 3.674 1.055 2.003", "O 7.261 4.081 2.603", "O 6.463 1.684 2.757", "Hf 3.433 2.686 4.655", "Hf 7.304 2.685 4.419", "O 5.438 3.666 4.479", "O 4.565 1.004 4.573", "O 8.917 4.075 4.586", "O 9.053 1.723 3.727"]}, "run_times": ["r²SCAN+rVV10 relaxation of the unit cell in our DFT code, with starts or steps proposed by the learned potential PET-MAD, and its Berry phases (12 atoms): 73 s on 8 vCPUs (AMD EPYC).", "r²SCAN+rVV10 relaxations and elastic bands of a clean wall in our DFT code, with starts or steps proposed by the learned potential PET-MAD and a rough term for long-range fields (180 atoms): 11,717 s on 16 vCPUs (AMD EPYC).", "r²SCAN+rVV10 single points in our DFT code, with a search for lower electronic states (180 atoms): 2,295 s on 16 vCPUs (AMD EPYC).", "LDA relaxation of the unit cell in our DFT code, with starts or steps proposed by the learned potential PET-MAD, and its Berry phases (12 atoms): 55 s on 8 vCPUs (AMD EPYC).", "LDA single points in our DFT code, with a search for lower electronic states (180 atoms): 1,095 s on 16 vCPUs (Intel Xeon).", "HSE06 relaxation of the unit cell in our DFT code, with starts or steps proposed by the learned potential PET-MAD (12 atoms): 63 s on 8 vCPUs (AMD EPYC).", "HSE06 single points in our DFT code, with a search for lower electronic states (180 atoms): 233 s on one H200.", "r²SCAN relaxation of the unit cell in our DFT code, with starts or steps proposed by the learned potential PET-MAD, and its Berry phases (12 atoms): 61 s on 8 vCPUs (AMD EPYC).", "r²SCAN relaxations and elastic bands of a clean wall in our DFT code, with starts or steps proposed by the learned potential PET-MAD and a rough term for long-range fields (180 atoms): 13,957 s on 16 vCPUs (AMD EPYC).", "r²SCAN single points in our DFT code, with a search for lower electronic states (180 atoms): 1,943 s on 16 vCPUs (AMD EPYC).", "PBEsol relaxation of the unit cell in our DFT code, with starts or steps proposed by the learned potential PET-MAD, and its Berry phases (12 atoms): 63 s on 8 vCPUs (AMD EPYC).", "PBEsol relaxations and elastic bands of a clean wall in our DFT code, with starts or steps proposed by the learned potential PET-MAD and a rough term for long-range fields (180 atoms): 10,505 s on 16 vCPUs (AMD EPYC).", "PBEsol single points in our DFT code, with a search for lower electronic states (180 atoms): 584 s on 16 vCPUs (AMD EPYC)."]}